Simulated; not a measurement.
{"formula": "Rb4CePu3S8", "space_group": "R-3m", "property": "Bader charges", "method": {"name": "r²SCAN+rVV10, with Bader's analysis of the density", "program": "our DFT code", "known_error": "In our tests on over 100 crystals, our DFT code's and VASP's mean charges of an element differed by 0.01 e in the median, and by about 0.3 e at most, in perchlorates, where our DFT code's match a calculation with all the electrons."}, "notes": ["A Bader charge is not an oxidation state: in a salt it's usually smaller, and in an alloy it also counts how the atoms share the space.", "Our own script averages the atoms' charges, and gives any maximum of the density on a bond between two like atoms of a non-metal or metalloid to those atoms.", "The values leave out spin–orbit coupling.", "The remaining notes are on the crystal's structure and ground state.", "r²SCAN leaves the 4f electron of trivalent Ce at the Fermi level, which can make an insulator a metal. A partly filled 4f shell has several states in r²SCAN, and a calculation can end in one that is up to 0.1 eV per atom above the lowest.", "A partly filled 5f shell has several states in r²SCAN, and a calculation can end in one that is up to 0.1 eV per atom above the lowest, with another gap and another ranking of the magnetic orders.", "r²SCAN puts the filled 5f levels of plutonium too high and the empty ones too low, so the real gap may be much wider than r²SCAN's.", "r²SCAN+rVV10 can choose the wrong magnetic order, or give one to a crystal that really has none."], "caution": "The crystal's structure or ground state is in some doubt; see the notes after the results.", "values": {"mean_charges_e": {"Rb": 0.8, "Ce": 1.87, "Pu": 1.83, "S": -1.32}, "mean_basin_volumes_Å3": {"Rb": 27.9, "Ce": 20.5, "Pu": 21.0, "S": 32.9}}, "structure": {"cell": {"a": 8.364, "c": 22.714}, "sites": [["Rb", "3a", 0, 0, 0], ["Rb", "9e", 0.5, 0, 0], ["Ce", "3b", 0, 0, 0.5], ["Pu", "9d", 0.5, 0, 0.5], ["S", "6c", 0, 0, 0.2311], ["S", "18h", 0.1652, 0.8348, 0.1011]], "relaxed_in": "r²SCAN+rVV10", "starting_structure": "a calculated one from the Alexandria database"}, "ground_state": {"method": "r²SCAN+rVV10", "program": "our DFT code", "energy_above_hull_meV_per_atom": 0, "magnetic_order": "ferromagnetic", "kind_of_order_is_decided_in_this_method": false}, "notes_on_the_results": {"notes": ["The remaining notes are on the crystal's structure and ground state.", "The ground state's moments on plutonium are the spins alone, without the orbital moments that spin–orbit coupling brings. The real moments on plutonium, and their order, may be quite different, or they may vanish.", "The magnetic order is undecided, since the lowest states are too close to rank with confidence.", "The magnetic order is in doubt, since the runs that ranked the orders may have filled the orbitals differently.", "An earlier run with moments ended about 19 meV per atom below the ground state that is given, in a state of the electrons that the final runs didn't find again. So the crystal's energy is probably too high by about that, and the differences between its magnetic orders are in doubt."]}, "run_times": {"this_property": ["Our DFT code, r²SCAN+rVV10 single point with Bader charges (16 atoms, 108 k-points, spin-polarised): 70 s on 16 vCPUs (AMD EPYC)."]}}